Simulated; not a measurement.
{"formula": "Nb5Ir4Ga", "space_group": "P4/mmm", "property": "plasma frequency and Fermi velocity", "method": {"name": "r²SCAN", "program": "The DFT code and BoltzTraP2 26.3.1", "known_error": "In our tests on 28 metals, its plasma frequencies missed the measured ones by 13% in the median and were mostly too high, most of all in the magnets Fe and FeSn, at 1.7 and 2.6 times the measured."}, "notes": ["BoltzTraP2 interpolated the bands from 338 irreducible k-points. The sums over the Fermi surface are at 300 K, without spin–orbit coupling. The plasma frequency is Drude's, unscreened. All electrons are taken to have one mean free path λ, which isn't calculated. Correlations that make electrons heavier are left out."], "values": {"plasma_frequency_eV": 5.89, "rms_fermi_velocity_1e5_m_per_s": 5.29, "resistivity_times_mean_free_path_1e-16_ohm_m2": 7.99, "lowest_plasma_frequency_eV": 4.91, "highest_plasma_frequency_eV": 6.33, "resistivity_times_mean_free_path_along_best_axis_1e-16_ohm_m2": 6.63, "resistivity_times_mean_free_path_along_worst_axis_1e-16_ohm_m2": 13.6}, "structure": {"cell": {"a": 2.861, "c": 19.489}, "sites": [["Nb", "1a", 0, 0, 0], ["Nb", "2g", 0, 0, 0.1985], ["Nb", "2g", 0, 0, 0.3956], ["Ir", "2h", 0.5, 0.5, 0.0986], ["Ir", "2h", 0.5, 0.5, 0.2983], ["Ga", "1d", 0.5, 0.5, 0.5]], "relaxed_in": "r²SCAN", "starting_structure": "a calculated one from the Alexandria database"}, "ground_state": {"method": "r²SCAN", "program": "dft", "energy_above_hull_meV_per_atom": 39, "magnetic_order": "none"}, "notes_on_the_results": {"notes": ["The plasma frequency is 6.33 eV in the ab plane and 4.91 along c, with a root mean square of 5.89. On their own k-mesh, these sums have 0.76 states per eV and atom at the Fermi level.", "The resistivity times λ is 6.63 × 10⁻¹⁶ Ω m² in the ab plane and 13.6 along c, with a harmonic mean of 7.99."]}, "run_times": {"this_property": ["r²SCAN single point with band energies (10 atoms, 288 k-points, bands at 70 k-points): 22 s on 4 vCPUs (Intel Xeon).", "r²SCAN single point with band energies, 4 runs (10 atoms, 288 k-points): from 9 s (bands at 155 k-points) to 25 s (bands at 338 k-points) on 16 vCPUs (Intel Xeon), summing to 76 s.", "BoltzTraP2, band interpolation and Boltzmann transport, 3 runs (10 atoms, 13 bands): from 8 s (70 irreducible k-points) to 10 s (155 irreducible k-points) on 4 vCPUs (AMD EPYC), summing to 27 s.", "Together these used 24 vCPU-minutes."]}}